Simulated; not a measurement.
{"formula": "Rb4Br3Cl", "space_group": "Pm-3m", "property": "band gap", "method": {"name": "HSE06, without phonons or spin–orbit coupling, but for the values that name the coupling", "program": "dft"}, "notes": ["The change that spin–orbit coupling makes to the gap is from HSE06 made self-consistent with it."], "structure": {"cell": {"a": 6.78}, "sites": [["Rb", "1a", 0, 0, 0], ["Rb", "3c", 0, 0.5, 0.5], ["Br", "3d", 0.5, 0, 0], ["Cl", "1b", 0.5, 0.5, 0.5]], "relaxed_in": "r²SCAN+rVV10", "starting_structure": "a calculated one from the Open Quantum Materials Database"}, "values": {"band_gap_eV": 5.67, "gap_type": "direct", "valence_top_at": "Γ", "conduction_bottom_at": "Γ", "least_direct_gap_eV": 5.67, "band_gap_with_spin_orbit_eV": 5.51, "least_direct_gap_with_spin_orbit_eV": 5.51}, "ground_state": {"method": "r²SCAN+rVV10", "program": "dft", "energy_above_hull_meV_per_atom": 11, "band_gap_eV": 4.98, "magnetic_order": "none"}, "notes_on_the_results": {"notes": ["The remaining notes are on the crystal's structure and ground state.", "The crystal's relaxation began in space group Pm with 8 atoms in the primitive cell, and ended within 0.03 Å of the higher symmetry of space group Pm-3m."], "on_the_method": {"known_error": "In our tests on ten ionic halides to which it gave 4 to 6 eV, HSE06 was 1.1 to 2.6 eV narrower than the measured band gap."}}, "run_times": {"this_property": ["HSE06 single point with band energies, 2 runs (8 atoms): 13 s (16 k-points, bands at 4 k-points) and 17 s (3×3×3 k-mesh, bands at 7 k-points) on 16 vCPUs (Intel Xeon).", "r²SCAN+SOC single point with band energies (8 atoms, 3×3×3 k-mesh, with a search for the band edges over many further k-points): 10 s on 16 vCPUs (Intel Xeon).", "HSE06+SOC single point (8 atoms, 16 k-points): 42 s on 16 vCPUs (Intel Xeon).", "r²SCAN single point, 2 runs (8 atoms): 10 s (36 k-points) and 22 s (128 k-points) on 4 vCPUs (Intel Xeon).", "r²SCAN single point with band energies (8 atoms, 36 k-points, bands at 84 k-points): 8 s on 16 vCPUs (Intel Xeon).", "r²SCAN single point with band energies (8 atoms, 36 k-points, bands at 5 k-points): 10 s on 4 vCPUs (Intel Xeon).", "Together these used 27 vCPU-minutes."]}}